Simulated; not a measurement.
{"formula": "Ca8RhBi2", "space_group": "C2/m", "property": "plasma frequency and Fermi velocity", "method": {"name": "r²SCAN", "program": "The DFT code and BoltzTraP2 26.3.1", "known_error": "In our tests on 28 metals, its plasma frequencies missed the measured ones by 13% in the median and were mostly too high, most of all in the magnets Fe and FeSn, at 1.7 and 2.6 times the measured."}, "notes": ["BoltzTraP2 interpolated the bands from 468 irreducible k-points. The sums over the Fermi surface are at 300 K, without spin–orbit coupling. The plasma frequency is Drude's, unscreened. All electrons are taken to have one mean free path λ, which isn't calculated. Correlations that make electrons heavier are left out.", "These are the figures of the magnetic order that is given, and can change much with that order.", "The remaining notes are on the crystal's structure and ground state.", "r²SCAN can give a metal moments that are too large, or that the real one lacks, and can choose the wrong order."], "structure": {"cell": {"a": 20.171, "b": 5.201, "c": 7.046, "beta": 106.11}, "sites": [["Ca", "4i", 0.0858, 0, 0.4224], ["Ca", "4i", 0.1419, 0, 0.9729], ["Ca", "4i", 0.2837, 0, 0.6944], ["Ca", "4i", 0.474, 0, 0.1937], ["Rh", "2a", 0, 0, 0], ["Bi", "4i", 0.3161, 0, 0.2623]], "relaxed_in": "r²SCAN", "starting_structure": "a calculated one from the Alexandria database"}, "values": {"plasma_frequency_eV": 1.69, "rms_fermi_velocity_1e5_m_per_s": 3.04, "resistivity_times_mean_free_path_1e-16_ohm_m2": 56.8, "lowest_plasma_frequency_eV": 1.27, "highest_plasma_frequency_eV": 2.15, "resistivity_times_mean_free_path_along_best_axis_1e-16_ohm_m2": 37.2, "resistivity_times_mean_free_path_along_worst_axis_1e-16_ohm_m2": 92.4, "spin_polarisation_of_current_percent": 30}, "ground_state": {"method": "r²SCAN", "program": "dft", "energy_above_hull_meV_per_atom": 106, "magnetic_order": "ferromagnetic", "kind_of_order_is_decided_in_this_method": false}, "notes_on_the_results": {"notes": ["The plasma frequency is 2.15 eV along b, 1.52 at 3° from c and 1.27 at 3° from the normal to the bc plane, with a root mean square of 1.69.", "The resistivity times λ is 37.2 × 10⁻¹⁶ Ω m² along b, 66.3 at 2° from c and 92.4 at 2° from the normal to the bc plane, with a harmonic mean of 56.8.", "The mean plasma frequency is 1.36 eV for the majority spin and 1.00 eV for the minority spin, which add in squares. In these sums the two spins have 0.30 and 0.08 states per eV and atom, with root-mean-square velocities of 2.77 and 3.85 × 10⁵ m/s. With one relaxation time, the current's spin polarisation is 30%, in favour of the majority spin."]}, "run_times": {"this_property": ["r²SCAN single point with band energies, 5 runs (11 atoms, 280 k-points, spin-polarised): from 39 s (bands at 64 k-points) to 60 s (bands at 320 k-points) on 16 vCPUs (AMD EPYC), summing to 4.3 min.", "BoltzTraP2, band interpolation and Boltzmann transport, 3 runs (11 atoms): from 3 s (10 bands, 64 irreducible k-points) to 4 s (12 bands, 468 irreducible k-points) on 4 vCPUs (AMD EPYC), summing to 10 s.", "Together these used 70 vCPU-minutes."]}}